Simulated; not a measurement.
{"formula": "Rh4IrAl5", "space_group": "P4/mmm", "property": "Mössbauer parameters", "of": {"nucleus": "193Ir"}, "method": {"name": "r²SCAN", "program": "dft", "known_error": "These runs use's own PAW data, which differ from the ground state's."}, "notes": ["Spin–orbit coupling is left out, which can move the gradients at and beside Ir. In our tests it moved some heavy elements' by next to nothing, and Bi's in Bi₂Se₃ by over half."], "structure": {"cell": {"a": 2.98, "c": 14.914}, "sites": [["Rh", "2g", 0, 0, 0.2007], ["Rh", "2g", 0, 0, 0.4002], ["Ir", "1a", 0, 0, 0], ["Al", "1d", 0.5, 0.5, 0.5], ["Al", "2h", 0.5, 0.5, 0.1015], ["Al", "2h", 0.5, 0.5, 0.3007]], "relaxed_in": "r²SCAN", "starting_structure": "a calculated one from the Open Quantum Materials Database"}, "values": {"sites": {"Ir": {"isomer_shift_mm_per_s": -0.49, "quadrupole_splitting_mm_per_s": -0.17, "Vzz_1e21_V_per_m2": -1.08, "asymmetry": 0, "Vzz_axis": "along c"}}}, "ground_state": {"method": "r²SCAN", "program": "dft", "energy_above_hull_meV_per_atom": 1, "magnetic_order": "none"}, "notes_on_the_results": {"notes": ["The parameters are for atoms at rest. Velocities are for the γ ray of 73 keV. The splitting has the sign of eQVzz, for the ground level's tabulated quadrupole moment Q of +751 mb (Stone, IAEA, INDC(NDS)-0833, 2021).", "At Ir, a coarser mesh of k-points changes the quadrupole splitting by 0.03 mm/s.", "By Löwdin's projections in the DFT code, Ir's d orbitals hold 8.19 electrons, and dxy + dx²−y² − (dxz + dyz)/2 − dz² is −0.05, with z along the axis of Vzz. These counts move charge from anions to cations, so they compare only between sites with like neighbours, and to about 0.03 electron. A positive imbalance makes Vzz more positive, but uneven p orbitals, which aren't counted, often outweigh it.", "The isomer shift is against Ir metal, from the density at the nucleus by a straight line that is fitted to the measured shifts of 7 sites. So few sites make the known error itself unsure, and five of them are complex ions, which we calculated in salts of our own choice."]}, "run_times": {"this_property": ["r²SCAN single point with electric field gradients (10 atoms, 2,888 k-points): 46 s on 4 vCPUs (Intel Xeon).", "r²SCAN single point with electric field gradients on a coarser k-mesh as a check (10 atoms, 1,350 k-points): 23 s on 4 vCPUs (Intel Xeon).", "r²SCAN single point (10 atoms, 676 k-points): 18 s on 4 vCPUs (AMD EPYC).", "Together these used 5.8 vCPU-minutes."]}}